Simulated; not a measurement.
{"formula": "AgBF4", "space_group": "Pnma", "property": "Seebeck coefficient against doping and temperature", "of": {"carriers": "electrons"}, "method": {"name": "Boltzmann equation at a constant relaxation time, on HSE06's bands with spin–orbit coupling, as our own script fitted them to its levels and r²SCAN's", "program": "The DFT code and BoltzTraP2 26.3.1", "known_error": "In our only tests with gaps over 1 eV in r²SCAN, on three oxides and TiCoSb, whose gaps reach 2.2 eV, it fell short of all 14 measured coefficients, typically by a third. Our checks add no k-points between the lines that a note describes, so a value can occasionally be off by several times what they show, above all where many bands cross near an edge, as in a supercell."}, "notes": ["Each mass is that of one parabolic band with as many electrons and the same conductivity or Seebeck coefficient.", "The values without an axis are for grains of all orientations side by side.", "While one sign of carrier conducts, the coefficient depends on how the relaxation time changes with energy, and not on its length. The second set of values has scattering in proportion to the density of states, which in doped crystals missed measurements by more, nearly always falling short, and sometimes had the wrong sign.", "The highest power factor is sought among the dopings of 10¹⁷ to 10²¹ per cm³ that give the coefficient the carriers' own sign, and leave the Fermi level within 0.5 eV of the gap.", "Doping only moves the Fermi level in the static crystal's bands, which is crude at 10²¹ per cm³. Phonon drag and polarons are left out, and whether the crystal can be so doped or so heated isn't calculated.", "The remaining notes are on the crystal's structure and ground state.", "r²SCAN puts Cu's and Ag's filled d levels too high, so such a compound's gap is typically 1 to 2 eV too narrow, and can close."], "structure": {"cell": {"a": 8.016, "b": 5.25, "c": 6.709}, "sites": [["Ag", "4c", 0.1791, 0.25, 0.1675], ["B", "4c", 0.0665, 0.25, 0.6847], ["F", "4c", 0.2008, 0.25, 0.5523], ["F", "4c", 0.4153, 0.25, 0.9164], ["F", "8d", 0.0768, 0.0321, 0.8076]], "relaxed_in": "r²SCAN", "starting_structure": "a measured one from the Crystallography Open Database"}, "values": {"net_doping_per_cm3": [1e+18, 1e+19, 1e+20, 1e+21], "seebeck_coefficient_microvolt_per_K": {"300 K": [-432, -239, -83, null], "600 K": [-522, -325, -145, null], "900 K": [-575, -378, -190, null]}, "seebeck_coefficient_with_scattering_by_density_of_states_microvolt_per_K": {"300 K": [-387, -198, null, null], "600 K": [-476, -280, -108, null], "900 K": [-527, -330, -147, null]}, "seebeck_coefficient_by_axis_microvolt_per_K": {"a": {"300 K": [null, null, null, null], "600 K": [null, null, -145, null], "900 K": [-575, -378, -190, null]}, "b": {"300 K": [-432, -239, -83, null], "600 K": [-522, -326, -145, null], "900 K": [-575, -378, -190, null]}, "c": {"300 K": [null, null, null, null], "600 K": [null, null, null, null], "900 K": [null, null, -190, null]}}, "conductivity_over_relaxation_time_1e18_per_ohm_m_s": {"300 K": [null, null, 4.4, null], "600 K": [null, null, 4.3, null], "900 K": [0.043, 0.43, 4.2, null]}, "conductivity_over_relaxation_time_by_axis_1e18_per_ohm_m_s": {"a": {"300 K": [null, null, 4.4, null], "600 K": [null, null, 4.3, null], "900 K": [0.043, 0.43, 4.3, null]}, "b": {"300 K": [0.045, 0.45, 4.4, null], "600 K": [0.044, 0.44, 4.3, null], "900 K": [0.043, 0.43, 4.3, null]}, "c": {"300 K": [null, null, null, null], "600 K": [null, null, null, null], "900 K": [null, null, 4.2, null]}}, "fermi_level_above_the_conduction_band_bottom_eV": {"300 K": [-0.06, 0.0, 0.12, null], "600 K": [-0.18, -0.06, 0.1, null], "900 K": [-0.33, -0.14, 0.07, null]}, "conductivity_mass_in_electron_masses": {"300 K": [null, null, 0.64, null], "600 K": [null, null, 0.65, null], "900 K": [0.65, 0.65, 0.66, null]}, "seebeck_mass_in_electron_masses": {"300 K": [0.62, 0.62, 0.62, null], "600 K": [0.62, 0.62, 0.63, null], "900 K": [0.63, 0.63, 0.63, null]}, "highest_power_factor_over_relaxation_time_1e10_W_per_m_K2_s": {"300 K": null, "600 K": null, "900 K": 17}, "doping_at_that_power_factor_per_cm3": {"300 K": null, "600 K": null, "900 K": 2e+20}, "seebeck_coefficient_at_that_power_factor_microvolt_per_K": {"300 K": null, "600 K": null, "900 K": -133}, "gap_of_these_bands_eV": 5.23}, "ground_state": {"method": "r²SCAN", "program": "dft", "energy_above_hull_meV_per_atom": 0, "magnetic_order": "none"}, "notes_on_the_results": {"notes": ["The bands are r²SCAN's, corrected by a fit to HSE06's own levels at 38 k-points. Near the edges the fit misses a point that is left out of it by about 1 meV, on average.", "The bands have a gap of 5.23 eV, against a gap of 3.58 eV in r²SCAN with spin–orbit coupling.", "Within 0.3 eV of their bottom, the conduction bands have minima at Γ (one valley).", "The sums count the calculated bands' states within 1.2 eV of the band edges, with BoltzTraP2's limit on the Fermi function's argument (fd._FD_XMAX) set to 60. For the second set, our script finds the mean squared velocity at each energy in bins of 0.005 meV, on up to eight randomly shifted k-meshes.", "BoltzTraP2 interpolated the bands from 275 k-points that symmetry leaves distinct, and misses further points near the edges by about 1 meV. The crystal's lattice planes lie up to 8.0 Å apart, so each k-point near a band edge was put on a line of 12 across the zone, at right angles to those planes. As a check, the sums were repeated with lines of half as many, and with a Fourier series that is smoother from one line to the next, each time with other random shifts. That changes the given tables of Seebeck coefficients and conductivities by 5% or less, with a coefficient's size taken as at least 86 μV/K and at most 500. Any that it changes by over 5%, or doesn't give, is null, as is an axis's coefficient wherever its conductivity is. So is any mass or power factor that rests on one, or itself changes by over 10%, or whose best doping isn't settled.", "A Seebeck coefficient is also null where the Fermi level would lie over 0.5 eV beyond the gap, which wasn't calculated."]}, "run_times": {"this_property": ["r²SCAN+SOC single point with band energies, 8 runs (24 atoms, 36 k-points): from 17 s (bands at 8 k-points) to 97 s (bands at 67 k-points) on 16 vCPUs, summing to 5.4 min.", "Gaussian-process model of a hybrid's correction to the bands, 3 runs: 2 s each on 4 vCPUs (AMD EPYC), summing to 6 s.", "HSE06+SOC single point with band energies, 4 runs (24 atoms, 18 k-points, light settings): from 91 s (bands at 6 k-points) to 2.2 min (bands at 9 k-points) on 32 vCPUs (AMD EPYC), summing to 7.5 min.", "BoltzTraP2, band interpolation and Boltzmann transport, 3 runs (24 atoms, 22 bands): from 23 s to 26 s (both of those: 275 irreducible k-points) on 4 vCPUs (AMD EPYC), summing to 73 s.", "BoltzTraP2, band interpolation and search for valleys (24 atoms, 22 bands, 82 irreducible k-points): 3 s on 4 vCPUs (AMD EPYC).", "Together these used 5.5 vCPU-hours."]}}